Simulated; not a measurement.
{"formula": "Pd8CuZn2", "space_group": "C2/m", "property": "electric field gradients and quadrupole couplings", "method": {"name": "r²SCAN", "program": "our DFT code", "known_error": "In our tests on 74 crystals, 83 quadrupole couplings of various elements lay typically 10% from the measured ones, and within 25% four times in five, though small ones can be far off."}, "notes": ["The gradients are for atoms at rest. Vzz is the tensor's principal value of largest size. A coupling is the size of eQVzz/h, for the isotope's tabulated quadrupole moment Q (Stone, IAEA, INDC(NDS)-0833, 2021). A site's number counts its element's sites in the structure's order."], "caution": "Some of these results are doubtful; see the notes after them.", "values": {"sites": {"Pd1": {"Vzz_1e21_V_per_m2": 2.72, "asymmetry": 0.5, "isotope": "105Pd", "quadrupole_coupling_size_MHz": 43.4, "highest_NQR_line_MHz": 12.5}, "Pd2": {"Vzz_1e21_V_per_m2": -1.49, "asymmetry": 0.18, "isotope": "105Pd", "quadrupole_coupling_size_MHz": 23.8, "highest_NQR_line_MHz": 7.09}, "Pd3": {"Vzz_1e21_V_per_m2": -2.65, "asymmetry": 0.65, "isotope": "105Pd", "quadrupole_coupling_size_MHz": 42.3, "highest_NQR_line_MHz": 11.9}, "Pd4": {"Vzz_1e21_V_per_m2": -1.33, "asymmetry": 0.14, "isotope": "105Pd", "quadrupole_coupling_size_MHz": 21.2, "highest_NQR_line_MHz": 6.34}, "Cu": {"Vzz_1e21_V_per_m2": -0.1, "asymmetry": 0.2, "Vzz_axis": "at 71° to its shortest bond (to Pd)", "isotope": "63Cu", "quadrupole_coupling_size_MHz": 0.506, "highest_NQR_line_MHz": 0.254}, "Zn": {"Vzz_1e21_V_per_m2": -1.53, "asymmetry": 0.32, "isotope": "67Zn", "quadrupole_coupling_size_MHz": 4.51, "highest_NQR_line_MHz": 1.33}}}, "structure": {"cell": {"a": 13.586, "b": 3.955, "c": 6.175, "beta": 107.99}, "sites": [["Pd", "4i", 0.0978, 0, 0.4568], ["Pd", "4i", 0.1784, 0, 0.9181], ["Pd", "4i", 0.3566, 0, 0.8021], ["Pd", "4i", 0.4556, 0, 0.268], ["Cu", "2a", 0, 0, 0], ["Zn", "4i", 0.2762, 0, 0.353]], "relaxed_in": "r²SCAN", "starting_structure": "a guess, made by putting other elements into a known structure and scaling its cell"}, "ground_state": {"method": "r²SCAN", "program": "our DFT code", "energy_above_hull_meV_per_atom": 22, "magnetic_order": "none"}, "notes_on_the_results": {"notes": ["At Cu, a coarser mesh of k-points changes the gradient by 25%.", "By Löwdin's projections, Cu's d orbitals hold 9.78 electrons, and dxy + dx²−y² − (dxz + dyz)/2 − dz² is 0.00, with z along the axis of Vzz. These counts move charge from anions to cations, so they compare only between sites with like neighbours, and to about 0.03 electron. A positive imbalance makes Vzz more positive, but uneven p orbitals, which aren't counted, often outweigh it.", "The gradient at Pd1, Pd2, Pd3 and Pd4 is what is left of large parts that cancel. In our repeats of gradients over 0.3 × 10²¹ V/m² that passed our other checks, our DFT code's and VASP's sizes differed by over a quarter at 3 of 36 sites of Pd and 12 of 55 of Pt.", "At Pd1, Pd2, Pd3, Pd4 and Zn, a coarser mesh of k-points may change the gradient by up to a quarter, or by 0.04 × 10²¹ V/m² where it is small."]}, "run_times": {"this_property": ["Our DFT code, r²SCAN single point with electric field gradients, 2 runs (11 atoms): 13 s (600 k-points) and 51 s (1,280 k-points) on 16 vCPUs.", "Our DFT code, r²SCAN single point (11 atoms, 600 k-points): 15 s on 16 vCPUs (AMD EPYC).", "Together these used 21 vCPU-minutes."]}}